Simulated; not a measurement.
{"formula": "GeSe2", "space_group": "I-42d", "property": "electronic permittivity and Born charges", "method": {"name": "HSE06 perturbation theory, with the ions held, on the structure from r²SCAN+rVV10", "program": "dft", "known_error": "In our tests of HSE06 on 19 crystals without moments, the electronic permittivity was typically 2% from the measured one, and at worst 35% too low."}, "notes": ["The indices and the reflectance, at normal incidence, hold well below the gap and above the vibrations, and the polarisability is by Clausius and Mossotti's relation. A single permittivity is a mean over directions, and the single index and the reflectance follow from the mean electronic permittivity. The principal indices are listed lowest first, and the birefringence is their spread.", "Tensors have x along a and y in the plane of a and b, and a Born tensor is that of the atom at its site's listed position, with a row for each direction of the field.", "The structure's stability wasn't tested in HSE06.", "The remaining notes are on the crystal's structure and ground state.", "The gap in r²SCAN+rVV10 is typically 20 to 30% too narrow, by our tests."], "structure": {"cell": {"a": 5.798, "c": 9.629}, "sites": [["Ge", "4a", 0, 0, 0], ["Se", "8d", 0.2474, 0.25, 0.125]], "relaxed_in": "r²SCAN+rVV10", "starting_structure": "a calculated one from the Materials Project"}, "values": {"electronic_permittivity": 6.53, "refractive_index": 2.55, "principal_refractive_indices": [2.531, 2.531, 2.602], "birefringence": 0.072, "reflectance_below_the_gap": 0.191, "electronic_polarisability_Å3_per_formula_unit": 12.5, "electronic_permittivity_tensor": [[6.41, 0, 0], [0, 6.41, 0], [0, 0, 6.77]], "born_charges_e": [{"site": "Ge", "mean": 2.8, "tensor": [[2.74, -1.11, 0], [1.11, 2.74, 0], [0, 0, 2.92]]}, {"site": "Se", "mean": -1.4, "tensor": [[-0.89, 0, 0], [0, -1.85, -0.58], [0, -0.59, -1.46]]}]}, "measured": ["Measured on GeSe2 (phase not stated): refractive index 2.65 (at 589 nm, least principal value).", "Measured on GeSe2 (phase not stated): refractive index 3.32 (at 589 nm, greatest principal value)."], "ground_state": {"method": "r²SCAN+rVV10", "program": "dft", "energy_above_hull_meV_per_atom": 0, "magnetic_order": "none"}, "run_times": {"this_property": ["HSE06 single point (6 atoms, 3×3×3 k-mesh): 18 s on 16 vCPUs (Intel Xeon).", "HSE06 DFPT permittivity and Born charges with their ground state (6 atoms, 3×3×3 k-mesh, 4×4×4 k-mesh for the field's response in a reduced basis, 2×2×2 k-mesh for the exact exchange in that response): 4.2 min on 16 vCPUs (AMD EPYC).", "Together these used 71 vCPU-minutes."]}}